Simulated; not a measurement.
{"formula": "Sc2HfCo5B2", "space_group": "P4/mbm", "property": "a calculation that gave no result", "of": {"calculation": "magnetocrystalline anisotropy", "settings": {"functional": "r2SCAN", "self-consistent": false}}, "method": {"name": "magnetocrystalline anisotropy, for the crystal as relaxed in r²SCAN", "program": "dft"}, "notes": ["The remaining notes are on the crystal's structure and ground state.", "r²SCAN puts the magnetic metals Cr, Fe and Co too low in energy beside many of their compounds, so one that has been made can seem unstable, most of all where that element is among its competing phases.", "r²SCAN can give a metal moments that are too large, or that the real one lacks, and can choose the wrong order."], "structure": {"cell": {"a": 8.909, "c": 3.018}, "sites": [["Sc", "4g", 0.1749, 0.6749, 0], ["Hf", "2a", 0, 0, 0], ["Co", "2c", 0, 0.5, 0.5], ["Co", "8j", 0.0698, 0.2299, 0.5], ["B", "4g", 0.3822, 0.8822, 0]], "relaxed_in": "r²SCAN", "starting_structure": "a calculated one from the Alexandria database"}, "ground_state": {"method": "r²SCAN", "program": "dft", "energy_above_hull_meV_per_atom": 36, "magnetic_order": "ferrimagnetic", "kind_of_order_is_decided_in_this_method": false}, "notes_on_the_results": {"notes": ["The anisotropy is not settled, since the spins' response to spin–orbit coupling comes out unstable. An unstable response may be the method's fault, or the calculated collinear order may be no minimum."]}, "run_times": {"this_calculation": ["r²SCAN single point with force-theorem magnetic anisotropy, stopped by an error, 3 runs (20 atoms, 162 k-points, spin-polarised): 87 s to 3.4 min each on 16 vCPUs (AMD EPYC), summing to 6.4 min."]}}